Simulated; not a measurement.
{"material": "ScPt₃ on 3C-SiC(110)", "family": "contacts to silicon carbide", "design": {"semiconductor": "3C-SiC", "face": "(110)", "contact": "ScPt3"}, "name": "ScPt₃ on 3C-SiC(110)", "semiconductor": "3C-SiC", "semiconductor_face": "(110)", "contact": "ScPt3", "contact_structure": "relaxed from COD 1523300", "contact_space_group": "Pm-3m", "spin": "none, so any magnetic order is left out", "terminating_element": null, "segregated_element": null, "method": "Periodic cells of alternating semiconductor and contact, each with two interfaces and its own orientation of the contact, which takes the strain. The learned potential PET-MAD chose each cell's endings and arrangement. Our DFT code then relaxed all but the semiconductor's middle in r²SCAN (PAW, 480 eV). A barrier joins r²SCAN's Fermi level to the bulk's HSE06 band edges through the electrostatic potential in that middle, with spin–orbit coupling in the valence edge. It and the interface energy are means of the cell's two interfaces. The interface energy is against the bulk semiconductor and the strained contact, whose strain energy is the learned potential's, at the chemical potentials given, which are in the middle of any range that is left free, and against the pure element for any added atoms. That with no reservoir has each cell at the potentials that favour it least, of those that the two crystals allow. A relaxation has settled once its forces are under 0.12 eV/Å and the next step promises under 0.03 eV, or once they are under 0.35 eV/Å and two steps have gained under 0.03 eV.", "check_against_measurements": {"summary": "This method failed its comparison with measurements on such contacts. Against 8 published barriers of cleanly laid or reacted contacts on bare 6H-SiC, it was 0.39 eV off (root mean square), and 0.18 eV too high on average. Seven more, on oxygen-covered 3C-SiC, were 0.71 eV too low. Over all 15, the difference between two contacts was 0.51 eV off, which is worse than the 0.41 eV of predicting none, and had the right sign in only 12 of 23 pairs that differ by 0.2 eV or more. Most compounds, and interface energies, are unchecked. The calculated gaps are 0.11 to 0.14 eV under the measured ones in Hara's thesis (Kyoto University). So these values are this method's, and aren't known to be a real contact's.", "properties": {}}, "notes": ["with one cell, the barrier is that of the arrangement found, and another search could give a different one", "every interface is clean and at 0 K; the search lets the outer 3 to 4 Å of each crystal mix, which for a reactive metal can take up most or all of the contact, as that may be only 11 Å thick", "the search is short and can miss the lowest arrangement, and the barriers have no image lowering or band bending", "the k-mesh is shifted to leave out the zone's centre, so states at a band's very edge aren't sampled; a negative barrier means that the Fermi level lies in the band, and its size is rough", "VASP supplied the band edges' small steps from the k-mesh to the true extrema, and the spin–orbit shift"], "electron_barrier_eV": 0.51, "hole_barrier_eV": 1.71, "hse06_band_gap_eV": 2.22, "interface_energy_J_per_m2": 1.56, "interface_energy_with_no_reservoir_J_per_m2": 2.37, "values_are": "means over the cells", "cells_without_a_result": 0, "barrier_standard_error_eV": 0.27, "barrier_standard_error_is": "from the 0.27 eV by which such a contact's cells usually scatter", "chemical_potentials_against_the_elements_eV": {"Si": -0.36, "C": -0.36, "Sc": -2.26, "Pt": -0.75}, "cells": [{"contact_face": "(110)", "contact_strains_percent": [-5.2, -5.2], "area_angstrom2": 40.2, "formula": "C37Pt27Sc8Si42", "electron_barrier_eV": 0.51, "hole_barrier_eV": 1.71, "interface_energy_J_per_m2": 1.56, "rough_electron_barriers_at_the_semiconductors_upper_and_lower_faces_from_the_field_in_its_middle_eV": [0.38, 0.65], "k_mesh": [6, 4, 1], "largest_force_eV_per_angstrom": 0.111, "relaxation_settled": true, "thickest_mixed_layer_angstrom": 0.0, "contact_atoms": 35, "contact_atoms_over_3.6_angstrom_from_the_semiconductors": 21, "structure_from_the_learned_potential": {"lattice_angstrom": [[3.079, 4.354, 0.0], [-6.157, 4.354, 0.0], [1.175, 2.435, 35.08]], "species": ["Pt", "Pt", "Pt", "Pt", "Pt", "Sc", "Sc", "Pt", "Pt", "Pt", "Pt", "Si", "C", "Si", "Si", "C", "Si", "Si", "C", "Si", "C", "Si", "C", "C", "Si", "C", "Si", "C", "C", "Si", "Si", "Si", "C", "Si", "C", "Si", "C", "Si", "C", "Si", "C", "Si", "C", "Si", "C", "Si", "C", "Si", "C", "Si", "C", "Si", "C", "Si", "C", "Si", "C", "Si", "C", "Si", "C", "Si", "C", "Si", "C", "Si", "C", "Si", "C", "Si", "C", "Si", "C", "Si", "C", "Si", "C", "Si", "C", "Si", "C", "C", "Si", "Si", "C", "Si", "C", "Si", "Si", "Si", "Pt", "Pt", "Pt", "Pt", "Pt", "Sc", "Sc", "Pt", "Pt", "Pt", "Pt", "Pt", "Sc", "Sc", "Pt", "Pt", "Pt", "Pt", "Pt", "Pt", "Sc", "Sc", "Pt", "Pt"], "cartesian_positions_angstrom": [[-3.629, 7.295, -15.846], [-5.166, 5.092, -15.85], [-0.379, 4.986, -15.786], [-1.932, 2.838, -15.748], [-1.283, 7.219, -14.45], [-2.883, 5.114, -14.424], [0.461, 2.762, -14.15], [1.927, 5.122, -14.031], [-0.526, 4.944, -13.002], [-2.954, 7.886, -12.257], [-3.064, 3.488, -12.114], [-1.389, 1.89, -11.793], [-0.028, 3.196, -11.63], [-4.639, 6.464, -11.58], [-1.578, 6.252, -11.494], [1.52, 5.406, -10.072], [-0.002, 4.287, -10.064], [0.009, 0.021, -10.041], [-4.612, 5.48, -9.977], [-3.079, 4.369, -9.974], [-1.524, 5.408, -9.884], [-1.547, 2.16, -8.516], [-3.068, 7.63, -8.49], [-0.008, 3.25, -8.484], [1.541, 2.199, -8.452], [-3.081, 3.259, -8.461], [-1.535, 6.539, -8.423], [-1.545, 1.084, -6.956], [-4.611, 5.448, -6.926], [-0.007, 4.348, -6.938], [0.002, 0.011, -6.937], [-3.074, 4.355, -6.917], [-1.541, 5.444, -6.905], [-1.539, 6.533, -5.377], [-3.078, 3.263, -5.387], [-4.616, 6.534, -5.385], [-3.077, 7.625, -5.396], [-1.54, 2.172, -5.399], [-0.001, 3.263, -5.394], [-3.079, 4.354, -3.848], [-1.539, 5.442, -3.848], [-6.157, 4.354, -3.848], [-4.618, 5.442, -3.848], [0.0, 4.354, -3.848], [-1.539, 1.088, -3.848], [-1.539, 6.531, -2.309], [-3.079, 3.265, -2.309], [-4.618, 6.531, -2.309], [-3.079, 7.619, -2.309], [-1.539, 2.177, -2.309], [0.0, 3.265, -2.309], [-3.079, 4.354, -0.77], [-1.539, 5.442, -0.77], [-6.157, 4.354, -0.77], [-4.618, 5.442, -0.77], [0.0, 4.354, -0.77], [-1.539, 1.088, -0.77], [-1.539, 6.531, 0.77], [-3.079, 3.265, 0.77], [-4.618, 6.531, 0.77], [-3.079, 7.619, 0.77], [-1.539, 2.177, 0.77], [0.0, 3.265, 0.77], [-3.079, 4.354, 2.309], [-1.539, 5.442, 2.309], [-6.157, 4.354, 2.309], [-4.618, 5.442, 2.309], [0.0, 4.354, 2.309], [-1.539, 1.088, 2.309], [-1.539, 6.531, 3.848], [-3.079, 3.265, 3.848], [-4.618, 6.531, 3.848], [-3.079, 7.619, 3.848], [-1.539, 2.177, 3.848], [0.0, 3.265, 3.848], [-3.079, 4.348, 5.4], [-1.54, 5.433, 5.397], [-6.156, 4.355, 5.392], [-4.612, 5.42, 5.383], [-0.001, 4.365, 5.367], [-1.544, 1.084, 5.393], [0.005, 3.241, 6.82], [1.543, 2.181, 6.878], [-1.552, 2.19, 6.919], [-3.056, 7.581, 6.897], [-1.522, 6.498, 6.95], [-3.104, 3.282, 6.95], [-3.151, 8.302, 8.618], [0.125, 3.776, 8.596], [-3.151, 4.13, 8.669], [-1.538, 1.312, 9.064], [-1.362, 5.51, 9.103], [-4.807, 5.854, 9.114], [-3.138, 2.863, 10.68], [-2.638, 8.044, 10.85], [-0.125, 3.088, 11.457], [-3.139, 5.378, 11.649], [1.451, 5.265, 11.802], [-5.448, 5.314, 13.102], [-0.859, 5.338, 13.078], [-3.944, 7.488, 13.182], [-2.353, 3.146, 13.217], [-1.62, 7.502, 14.62], [1.486, 5.309, 14.788], [-3.148, 5.325, 14.633], [-0.051, 3.138, 14.736], [-0.876, 5.352, 16.178], [-3.876, 7.462, 16.225], [-2.413, 3.166, 16.188], [-5.408, 5.287, 16.23], [-3.099, 5.287, 17.807], [-0.1, 3.166, 17.631], [-1.589, 7.477, 17.772], [1.453, 5.322, 17.694]]}, "structure_relaxed_in_r2scan": {"lattice_angstrom": [[3.079, 4.354, 0.0], [-6.157, 4.354, 0.0], [1.193, 2.43, 35.048]], "species": ["Pt", "Pt", "Pt", "Pt", "Pt", "Sc", "Sc", "Pt", "Pt", "Pt", "Pt", "Si", "C", "Si", "Si", "C", "Si", "Si", "C", "Si", "C", "Si", "C", "C", "Si", "C", "Si", "C", "C", "Si", "Si", "Si", "C", "Si", "C", "Si", "C", "Si", "C", "Si", "C", "Si", "C", "Si", "C", "Si", "C", "Si", "C", "Si", "C", "Si", "C", "Si", "C", "Si", "C", "Si", "C", "Si", "C", "Si", "C", "Si", "C", "Si", "C", "Si", "C", "Si", "C", "Si", "C", "Si", "C", "Si", "C", "Si", "C", "Si", "C", "C", "Si", "Si", "C", "Si", "C", "Si", "Si", "Si", "Pt", "Pt", "Pt", "Pt", "Pt", "Sc", "Sc", "Pt", "Pt", "Pt", "Pt", "Pt", "Sc", "Sc", "Pt", "Pt", "Pt", "Pt", "Pt", "Pt", "Sc", "Sc", "Pt", "Pt"], "cartesian_positions_angstrom": [[-3.649, 7.311, -15.811], [-5.163, 5.087, -15.824], [-0.393, 4.986, -15.762], [-1.967, 2.841, -15.73], [-1.307, 7.226, -14.436], [-2.883, 5.099, -14.442], [0.429, 2.762, -14.153], [1.91, 5.116, -14.041], [-0.539, 4.945, -12.995], [-3.009, 7.914, -12.261], [-3.0, 3.469, -12.136], [-1.366, 1.862, -11.77], [-0.04, 3.207, -11.609], [-4.646, 6.472, -11.581], [-1.578, 6.307, -11.51], [1.529, 5.398, -10.046], [-0.004, 4.297, -10.055], [0.012, 0.011, -10.028], [-4.605, 5.463, -9.987], [-3.066, 4.368, -9.987], [-1.523, 5.42, -9.9], [-1.544, 2.163, -8.51], [-3.065, 7.62, -8.483], [-0.004, 3.25, -8.48], [1.544, 2.193, -8.456], [-3.076, 3.262, -8.464], [-1.528, 6.536, -8.427], [-1.543, 1.084, -6.949], [-4.611, 5.444, -6.926], [-0.003, 4.346, -6.94], [0.002, 0.008, -6.94], [-3.071, 4.356, -6.924], [-1.536, 5.442, -6.903], [-1.538, 6.532, -5.38], [-3.078, 3.264, -5.386], [-4.616, 6.532, -5.389], [-3.077, 7.623, -5.393], [-1.539, 2.173, -5.399], [0.001, 3.263, -5.392], [-3.079, 4.354, -3.848], [-1.539, 5.442, -3.848], [-6.157, 4.354, -3.848], [-4.618, 5.442, -3.848], [0.0, 4.354, -3.848], [-1.539, 1.088, -3.848], [-1.539, 6.531, -2.309], [-3.079, 3.265, -2.309], [-4.618, 6.531, -2.309], [-3.079, 7.619, -2.309], [-1.539, 2.177, -2.309], [0.0, 3.265, -2.309], [-3.079, 4.354, -0.77], [-1.539, 5.442, -0.77], [-6.157, 4.354, -0.77], [-4.618, 5.442, -0.77], [0.0, 4.354, -0.77], [-1.539, 1.088, -0.77], [-1.539, 6.531, 0.77], [-3.079, 3.265, 0.77], [-4.618, 6.531, 0.77], [-3.079, 7.619, 0.77], [-1.539, 2.177, 0.77], [0.0, 3.265, 0.77], [-3.079, 4.354, 2.309], [-1.539, 5.442, 2.309], [-6.157, 4.354, 2.309], [-4.618, 5.442, 2.309], [0.0, 4.354, 2.309], [-1.539, 1.088, 2.309], [-1.539, 6.531, 3.848], [-3.079, 3.265, 3.848], [-4.618, 6.531, 3.848], [-3.079, 7.619, 3.848], [-1.539, 2.177, 3.848], [0.0, 3.265, 3.848], [-3.082, 4.346, 5.396], [-1.543, 5.427, 5.388], [-6.149, 4.362, 5.382], [-4.609, 5.431, 5.385], [-0.003, 4.36, 5.373], [-1.542, 1.081, 5.392], [-0.002, 3.242, 6.847], [1.548, 2.194, 6.889], [-1.547, 2.176, 6.924], [-3.054, 7.598, 6.887], [-1.537, 6.499, 6.923], [-3.101, 3.25, 6.931], [-3.11, 8.384, 8.578], [0.092, 3.853, 8.608], [-3.143, 4.075, 8.652], [-1.532, 1.329, 9.097], [-1.467, 5.554, 9.093], [-4.726, 5.827, 9.108], [-3.17, 2.863, 10.676], [-2.684, 8.039, 10.818], [-0.1, 3.137, 11.5], [-3.128, 5.391, 11.687], [1.469, 5.319, 11.82], [-5.432, 5.291, 13.077], [-0.86, 5.347, 13.064], [-3.954, 7.495, 13.165], [-2.382, 3.164, 13.224], [-1.627, 7.51, 14.67], [1.485, 5.31, 14.787], [-3.154, 5.344, 14.636], [-0.061, 3.127, 14.7], [-0.863, 5.348, 16.157], [-3.889, 7.473, 16.22], [-2.406, 3.17, 16.176], [-5.421, 5.3, 16.219], [-3.104, 5.294, 17.778], [-0.091, 3.167, 17.625], [-1.586, 7.485, 17.756], [1.445, 5.321, 17.706]]}}], "notes_on_the_results": {"notes": ["the search could add or remove atoms at the chemical potentials given, as if from a reservoir, and the interface energy includes what that gained; had the two crystals been their only source, with pure elements left over, the same cells would give 2.37 J/m², or less if those elements reacted in turn"]}, "run_times": ["structure search with the learned potential PET-MAD (114 atoms): 643 s on 16 vCPUs (AMD EPYC).", "r²SCAN relaxation in our DFT code (114 atoms): 97 s on 16 vCPUs (AMD EPYC).", "r²SCAN single point in our DFT code (114 atoms): 273 s on 16 vCPUs (AMD EPYC)."]}